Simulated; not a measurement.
{"formula": "CoFeTi4S8", "space_group": "P-1", "property": "Bader charges", "method": {"name": "r²SCAN, with Bader's analysis of the density", "program": "our DFT code", "known_error": "In our tests on over 100 crystals, our DFT code's and VASP's mean charges of an element differed by 0.01 e in the median, and by about 0.3 e at most, in perchlorates, where our DFT code's match a calculation with all the electrons."}, "notes": ["Sites are numbered by element in the order of the structure's list, and are given only where an element's atoms differ by 0.05 e or more.", "A Bader charge is not an oxidation state: in a salt it's usually smaller, and in an alloy it also counts how the atoms share the space.", "Our own script averages the atoms' charges, and gives any maximum of the density on a bond between two like atoms of a non-metal or metalloid to those atoms.", "Electrons between the atoms, as in an electride, count as an atom's unless the density has a maximum there.", "The remaining notes are on the crystal's structure and ground state.", "Without a U, r²SCAN can turn an insulating sulfide or selenide with moments into a metal, as r²SCAN did GaV₄S₈ in our tests, though most such metals had no gap in HSE06 either.", "r²SCAN can give a metal moments that are too large, or that the real one lacks, and can choose the wrong order."], "values": {"mean_charges_e": {"Co": 0.8, "Fe": 1.02, "Ti": 1.73, "S": -1.09}, "charges_of_unlike_sites_e": {"S1": -1.12, "S2": -1.12, "S3": -1.07, "S4": -1.05}, "mean_basin_volumes_Å3": {"Co": 10.5, "Fe": 10.3, "Ti": 9.1, "S": 22.0}}, "structure": {"cell": {"a": 5.959, "b": 6.676, "c": 6.845, "alpha": 75.15, "beta": 90.02, "gamma": 63.37}, "sites": [["Co", "1a", 0, 0, 0], ["Fe", "1b", 0, 0, 0.5], ["Ti", "2i", 0.2693, 0.4902, 0.6276], ["Ti", "2i", 0.2674, 0.4907, 0.1269], ["S", "2i", 0.0375, 0.2553, 0.688], ["S", "2i", 0.0377, 0.2542, 0.1848], ["S", "2i", 0.4498, 0.7588, 0.5603], ["S", "2i", 0.4476, 0.759, 0.0602]], "relaxed_in": "r²SCAN", "starting_structure": "a calculated one from the Materials Project"}, "ground_state": {"method": "r²SCAN", "program": "our DFT code", "energy_above_hull_meV_per_atom": 11, "magnetic_order": "ferrimagnetic"}, "run_times": {"this_property": ["Our DFT code, r²SCAN single point with Bader charges (14 atoms, 480 k-points, spin-polarised): 2.2 min on 16 vCPUs (AMD EPYC)."]}}